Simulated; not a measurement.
{"formula": "Ba2GaSi", "space_group": "P2_1/m", "property": "plasma frequency and Fermi velocity", "method": {"name": "r²SCAN", "program": "The DFT code and BoltzTraP2 26.3.1", "known_error": "In our tests on 28 metals, its plasma frequencies missed the measured ones by 13% in the median and were mostly too high, most of all in the magnets Fe and FeSn, at 1.7 and 2.6 times the measured."}, "notes": ["BoltzTraP2 interpolated the bands from 568 irreducible k-points. The sums over the Fermi surface are at 300 K, without spin–orbit coupling. The plasma frequency is Drude's, unscreened. All electrons are taken to have one mean free path λ, which isn't calculated. Correlations that make electrons heavier are left out.", "These are the figures of the magnetic order that is given, and can change much with that order."], "caution": "The crystal's structure or ground state is in some doubt; see the notes after the results.", "values": {"plasma_frequency_eV": 1.83, "rms_fermi_velocity_1e5_m_per_s": 2.93, "resistivity_times_mean_free_path_1e-16_ohm_m2": 49.0, "lowest_plasma_frequency_eV": 0.8, "highest_plasma_frequency_eV": 2.38, "resistivity_times_mean_free_path_along_best_axis_1e-16_ohm_m2": 30.2, "resistivity_times_mean_free_path_along_worst_axis_1e-16_ohm_m2": 163, "spin_polarisation_of_current_percent": 22}, "structure": {"cell": {"a": 6.781, "b": 4.299, "c": 9.773, "beta": 108.46}, "sites": [["Ba", "2e", 0.2066, 0.25, 0.4299], ["Ba", "2e", 0.7122, 0.25, 0.93], ["Ga", "2e", 0.6646, 0.25, 0.2772], ["Si", "2e", 0.1622, 0.25, 0.7806]], "relaxed_in": "r²SCAN", "starting_structure": "a calculated one from the Alexandria database"}, "ground_state": {"method": "r²SCAN", "program": "dft", "energy_above_hull_meV_per_atom": 24, "magnetic_order": "ferromagnetic", "kind_of_order_is_decided_in_this_method": false}, "notes_on_the_results": {"notes": ["The plasma frequency is 2.38 eV along b, 1.93 along [101] and 0.80 at 20° from [10−1], with a root mean square of 1.83.", "The resistivity times λ is 30.2 × 10⁻¹⁶ Ω m² along b, 45.5 at 4° from [101] and 163 at 18° from [10−1], with a harmonic mean of 49.0.", "The mean plasma frequency is 1.43 eV for the majority spin and 1.14 eV for the minority spin, which add in squares. In these sums the two spins have 0.15 and 0.35 states per eV and atom, with root-mean-square velocities of 4.16 and 2.19 × 10⁵ m/s. With one relaxation time, the current's spin polarisation is 22%, in favour of the majority spin.", "The remaining notes are on the crystal's structure and ground state.", "The magnetic order is undecided, since a rougher run with opposed spins, which are slight within the atomic spheres, ended near or below parallel spins and wasn't followed up. DFT often gives a metal weak moments that the real one lacks, so this one's may not be real."]}, "run_times": {"this_property": ["r²SCAN single point with band energies, 5 runs (8 atoms, 324 k-points, spin-polarised): from 22 s (bands at 88 k-points) to 39 s (bands at 568 k-points) on 16 vCPUs (AMD EPYC), summing to 2.6 min.", "BoltzTraP2, band interpolation and Boltzmann transport, 3 runs (8 atoms, 11 bands): from 3 s (88 irreducible k-points) to 4 s (568 irreducible k-points) on 4 vCPUs (AMD EPYC), summing to 10 s.", "Together these used 42 vCPU-minutes."]}}